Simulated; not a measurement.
{"formula": "CsIO3", "space_group": "R3m", "property": "relaxed structure and ground state", "method": {"name": "PBEsol", "program": "VASP 6.6.1", "in_general": "The crystal is relaxed with density functional theory in VASP, a plane-wave PAW code, using PBEsol, a GGA functional, with spin. DFT starts from a learned potential's guess (PET-MAD or PET-OMat) where that lies near the starting structure, and from the starting structure too where the guess goes far. A few collinear magnetic orders are tried wherever a moment survives, and the relaxation keeps the starting symmetry unless such an order lowers it. All this is at 0 K, for perfectly ordered crystals, without zero-point energy, spin–orbit coupling, a Hubbard U or long-range dispersion forces. VASP gives the energies, forces and stresses, and our own optimiser moves the atoms and the cell, with the stress corrected for the finite cutoff."}, "structure": {"cell": {"a": 6.519, "c": 8.016}, "sites": [["Cs", "3a", 0, 0, 0], ["I", "3a", 0, 0, 0.4822], ["O", "9b", 0.143, 0.857, 0.3756]], "relaxed_in": "PBEsol", "starting_structure": "a calculated one from the Open Quantum Materials Database", "before_relaxation": {"space_group": "R3m", "cell": {"a": 6.53, "c": 8.004}, "sites": [["Cs", "3a", 0, 0, 0], ["I", "3a", 0, 0, 0.4803], ["O", "9b", 0.1435, 0.8565, 0.373]]}}, "values": {"volume_Å3_per_atom": 19.67, "density_g_per_cm3": 5.2, "formation_energy_eV_per_atom": -1.033, "band_gap_eV": 2.79, "least_direct_gap_eV": 2.79, "magnetic_order": "none"}, "notes_on_the_results": {"notes": ["Relaxed CsIO₃: space group R3m, 5 atoms in the primitive cell, 19.67 Å³ per atom, 5.20 g/cm³", "Neighbours: Cs has 12 O (3 at 3.17, 6 at 3.29 and 3 at 3.42 Å) [CsO₁₂ cuboctahedron]. I has 3 O at 1.83 Å [IO₃ trigonal pyramid]. O has 1 I at 1.83 Å and 4 Cs (1 at 3.17, 2 at 3.29 and 1 at 3.42 Å).", "Formation energy: −1.033 eV per atom, from bcc Cs (space group Im-3m), solid I₂ (space group Cmce) and O₂ molecules.", "Magnetism: no moments survive from a start with parallel spins.", "Band gap (PBEsol): 2.79 eV, direct, at the zone-boundary point k = (0, 0, 1.5). Here k is in the reciprocal axes of the conventional cell."]}, "run_times": {"this_calculation": ["VASP, PBEsol single point, 2 runs (5 atoms): 14 s (54 k-points, spin-polarised, light settings) and 19 s (256 k-points) on 16 vCPUs.", "The learned potential PET-OMat, finite-difference Hessian to precondition DFT's relaxation (5 atoms): 8 s on 4 vCPUs (Intel Xeon).", "VASP, PBEsol relaxation (5 atoms, 54 k-points, 4 steps): 36 s on 16 vCPUs (AMD EPYC).", "VASP, PBEsol single point with band energies (5 atoms, 108 k-points, bands at 115 k-points): 29 s on 16 vCPUs (Intel Xeon).", "Together these used 27 vCPU-minutes."]}}